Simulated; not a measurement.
{"formula": "Sc4PdPt2Zn", "space_group": "R-3m", "property": "electron–phonon coupling and superconductivity", "method": {"name": "Harmonic phonons and their coupling to the electrons by linear response in PBEsol, with spin–orbit coupling, and then the isotropic Eliashberg equations, with an assumed μ* of 0.13, the conventional value (arXiv:cond-mat/9604124), which we take at the phonons' root mean square energy", "program": "dft", "known_error": "In our tests on 11 heavy superconductors it gave 0.4 to 3.4 times the measured transition temperatures, and typically 0.8 times."}, "notes": ["The mesh of phonons stands for a supercell 13 Å wide. The electrons' smearing of 0.4 eV, with which the phonons were calculated, can hide a weak charge-density wave. For the sums over the Fermi surface, the phonons and their coupling were interpolated onto a much denser mesh.", "Our own script gets the gap at 0 K, which is Δ and not 2Δ, from the isotropic transition by Mitrović's fit, the coherence length from that gap, and the penetration depth from λ and the plasma energy, as means over directions for a crystal without defects.", "It's in PBEsol since we don't run r²SCAN's linear response with spin–orbit coupling."], "caution": "Some of these results are doubtful; see the notes after them.", "values": {"electron_phonon_coupling_lambda": 0.54, "lambda_by_the_element_that_moves": {"Sc": 0.11, "Pd": 0.1, "Pt": 0.28, "Zn": 0.05}, "three_lowest_branches_share_of_lambda_percent": 45, "most_strongly_coupled_share_of_the_zone_that_gives_half_of_lambda_percent": 47, "superconducting_temperature_K": 0.81, "superconducting_temperature_at_other_mu_star_K": {"0.10": 1.3, "0.16": 0.47}, "superconducting_temperature_anisotropic_K": 0.97, "superconducting_temperature_by_mcmillans_formula_K": 0.95, "superconducting_temperature_by_allen_and_dynes_formula_K": 0.97, "superconducting_gap_meV": 0.12, "london_penetration_depth_nm": 62, "coherence_length_nm": 460, "sommerfeld_coefficient_with_phonon_enhancement_mJ_per_K2_per_mol_of_formula_units": 17, "states_of_both_spins_at_fermi_level_per_eV_per_atom": 0.59, "plasma_energy_eV": 3.9, "root_mean_square_fermi_speed_1e6_m_per_s": 0.42, "coupling_weighted_logarithmic_mean_phonon_energy_meV": 8.0, "coupling_weighted_root_mean_square_phonon_energy_meV": 13, "lambda_times_mean_square_phonon_energy_meV2": 88, "phonon_energy_below_which_half_of_lambda_lies_meV": 6.6, "highest_phonon_energy_meV": 35}, "structure": {"cell": {"a": 4.657, "c": 22.803}, "sites": [["Sc", "6c", 0, 0, 0.124], ["Sc", "6c", 0, 0, 0.374], ["Pd", "3a", 0, 0, 0], ["Pt", "6c", 0, 0, 0.2486], ["Zn", "3b", 0, 0, 0.5]], "relaxed_in": "r²SCAN", "starting_structure": "a calculated one from the Alexandria database"}, "ground_state": {"method": "r²SCAN", "program": "dft", "energy_above_hull_meV_per_atom": 3, "magnetic_order": "none"}, "notes_on_the_results": {"notes": ["The values aren't for the structure given, but for the one to which it relaxes again in PBEsol without spin–orbit coupling, where its volume is 2.3% smaller.", "The anisotropic transition temperature is from equations that let the gap vary over the Fermi surface, and follow the density of states away from the Fermi level. At a quarter of that temperature, the middle 90% of the states at the Fermi level have gaps of 0.093 to 0.201 meV, a spread of 81% of their mean. With a transition under 1 K, that spread is unsure, and isn't among the values.", "With an eighth of the points on the mesh for the Fermi surface, λ comes out 1% lower, and the transition within 0.1 K. The full mesh's density of states is within 3% of the converged one. The phonons' own mesh wasn't refined. At q = (0, 0, 1.5) and q = (0.5, 0, 0.5) in the reciprocal axes of the cell that is given, where a distortion would double the primitive cell, the phonons are merely interpolated, so an instability there could be missed."]}, "run_times": {"this_property": ["PBEsol single point, 2 runs (8 atoms): 7 s (64 k-points) and 22 s (784 k-points) on 4 vCPUs (Intel Xeon).", "PBEsol relaxation (8 atoms, 256 k-points, 5 steps): 19 s on 4 vCPUs (Intel Xeon).", "PBEsol+SOC DFPT electron–phonon coupling with its ground state, Boltzmann resistivity and Eliashberg equations (8 atoms, 432 k-points, 16-point q-mesh, 8,192-point fine k- and q-mesh): 74 min on 60 vCPUs (Intel Xeon).", "Together these used 74 vCPU-hours."]}}